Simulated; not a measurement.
{"formula": "Mg2Cr2O7", "space_group": "C2/m", "property": "band gap", "method": {"name": "HSE06, without phonons or spin–orbit coupling", "program": "dft", "known_error": "In our tests on 44 magnetic insulators of 3d metals, HSE06 missed the measured gap, mostly an edge of absorption, by 0.7 eV on average, and was usually too wide."}, "notes": ["The least direct gap is taken within one spin.", "HSE06 can hold up moments and open a false gap in a compound that is really a metal, as many with one d electron or a mixed valence are.", "Coordinates of k are in the reciprocal axes of the conventional cell.", "The remaining notes are on the crystal's structure and ground state.", "r²SCAN+U can choose the wrong magnetic order, or give one to a crystal that really has none."], "caution": "The crystal's structure or ground state is in some doubt; see the notes after the results.", "structure": {"cell": {"a": 6.11, "b": 8.727, "c": 4.923, "beta": 100.75}, "sites": [["Mg", "4g", 0, 0.316, 0], ["Cr", "4i", 0.251, 0, 0.3893], ["O", "2c", 0, 0, 0.5], ["O", "4i", 0.4227, 0, 0.7191], ["O", "8j", 0.2257, 0.1637, 0.2031]], "relaxed_in": "r²SCAN+U (U = 1 eV on Cr)", "starting_structure": "a calculated one from the Alexandria database"}, "values": {"band_gap_eV": 0.99, "gap_type": "indirect", "valence_top_at": "zone-boundary point k = (0, 1, 0)", "conduction_bottom_at": "Γ", "least_direct_gap_eV": 1.03, "least_direct_gap_at": "Γ", "sizes_of_the_largest_moments_within_atomic_spheres_μB": {"Cr": 0.95, "O": 0.34}}, "ground_state": {"method": "r²SCAN+U", "program": "dft", "energy_above_hull_meV_per_atom": 80, "band_gap_eV": 0.42, "magnetic_order": "ferromagnetic", "kind_of_order_is_decided_in_this_method": false}, "notes_on_the_results": {"notes": ["Both edges belong to the majority spin.", "The remaining notes are on the crystal's structure and ground state.", "Another structure of this formula, one built by analogy with a form of Mg₂V₂O₇, in space group P-1, lies 33 meV per atom below the crystal.", "The magnetic order is undecided, since the lowest states are too close to rank with confidence."]}, "run_times": {"this_property": ["HSE06 single point with band energies, 2 runs (11 atoms, 75 k-points, bands at 5 k-points, spin-polarised): 23 to 36 s each on 16 vCPUs (AMD EPYC).", "PBEsol+U single point, 5 runs (11 atoms, 3×3×3 k-mesh, spin-polarised): 5 to 8 s each on 4 vCPUs (AMD EPYC), summing to 33 s.", "PBEsol+U search for the lowest filling of the orbitals (11 atoms, 3×3×3 k-mesh, spin-polarised, light settings): 30 s on 4 vCPUs (AMD EPYC).", "Together these used 20 vCPU-minutes."]}}